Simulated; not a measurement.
{"formula": "Ba2SrCaSb2O", "space_group": "Immm", "property": "lattice thermal conductivity", "of": {"temperature_K": 300}, "method": {"name": "the phonons' Boltzmann equation with three-phonon, four-phonon and isotope scattering, and wave-like tunnelling between branches, on forces from r²SCAN+rVV10", "program": "The DFT code, phono3py 4.13 and FourPhonon 1.3, with our own scripts for the force constants", "known_error": "In our test of r²SCAN near 300 K on 44 crystals that are bonded in three dimensions, it lay typically 13% above single crystals' measured values and 50% above polycrystals', and one in ten was off by a factor of 2."}, "notes": ["Sr and Ca are ordered here on sites with like surroundings, over which a real sample may mix them at random. The conductivity is the ordered model's. Scattering by disorder is left out, so the disordered alloy's may be several times lower, above all where it mixes unlike masses.", "The conductivity is a mean over directions, for the perfect lattice as it is at 0 K, whether or not that survives to this temperature.", "The force constants were fitted to the forces in 148 randomly displaced supercells, with Born charges found by perturbation theory with r²SCAN.", "The strongest bonds set the cubic forces' share, which says little of a loosely held atom.", "The carriers' medians are weighted by the heat that each mode carries, and that of the free path needn't be the product of the other two. These medians follow whichever modes still carry the heat, so more scattering can raise them.", "The carriers' speed along a direction is only its part that way, and the figures that name no direction are of the mean.", "Branches are counted from the lowest at each wavevector.", "The phonons' mesh has 1,350 wavevectors, and a listed mode's share of the heat is that of all its equivalent wavevectors together. The modes nearest Γ also stand for the longer waves that the mesh misses, so their shares, and those of the lowest frequencies, depend on the mesh. The four-phonon rates are sampled at random, so the lifetime and share of a mode that is scattered mostly that way can be far off.", "Tunnelling between branches is in the conductivity, and is left out of the shares of the heat and of the medians.", "Wavevectors q are in the reciprocal axes of the conventional cell.", "The values leave out spin–orbit coupling.", "The remaining notes are on the crystal's structure and ground state.", "Without spin–orbit coupling, a narrow gap in r²SCAN+rVV10 of a compound of Sb, Te, Hg or Tl can be too wide as well as too narrow.", "With spin–orbit coupling a gap in r²SCAN+rVV10 is usually too narrow, so it needn't be nearer the real one than the gap without."], "values": {"conductivity_W_per_m_K": 2.4, "conductivity_by_axis_W_per_m_K": {"a": 2.9, "b": 2.9, "c": 1.2}, "isotopically_pure_conductivity_W_per_m_K": 2.4, "conductivity_in_100_nm_grains_W_per_m_K": 1.7, "conductivity_by_axis_within_one_100_nm_grain_W_per_m_K": {"a": 2.2, "b": 2.0, "c": 0.74}, "frequency_below_which_heat_is_carried_in_100_nm_grains_cm-1": {"50%": 59, "90%": 179}, "percent_of_heat_by_the_lowest_three_branches_in_100_nm_grains": 52, "lattice_thermal_diffusivity_mm2_per_s": 1.9, "isochoric_heat_capacity_MJ_per_m3_K": 1.27, "heat_carriers": {"median_free_path_nm": 24, "median_speed_km_per_s": 2.1, "median_lifetime_ps": 11, "percent_of_heat_capacity_that_carries_half_the_heat": 1.3}, "heat_carriers_along_the_best_direction": {"median_speed_km_per_s": 1.7, "median_lifetime_ps": 8.3, "percent_of_heat_capacity_that_carries_half_the_heat": 1.5}, "heat_carriers_along_the_worst_direction": {"median_speed_km_per_s": 1.6, "median_lifetime_ps": 18, "percent_of_heat_capacity_that_carries_half_the_heat": 0.15}, "frequency_below_which_heat_is_carried_cm-1": {"50%": 42, "90%": 130}, "percent_of_heat_by_frequency_cm-1": {"0 to 25": 30, "25 to 50": 28, "50 to 75": 16, "75 to 100": 11, "100 to 125": 5, "125 to 150": 2, "150 to 175": 1, "175 to 200": 1, "200 to 225": 1, "over 225": 5}, "percent_of_heat_by_branch": {"1": 27, "2": 21, "3": 17, "4": 5, "5": 4, "6": 4, "7 to 21": 22}, "modes_that_carry_the_most_heat": [{"branch": 1, "at": "q = (0, 1/15, 0)", "equivalent_wavevectors": 2, "frequency_cm-1": 9, "speed_km_per_s": 2.1, "lifetime_ps": 420, "percent_of_heat": 3.6}, {"branch": 1, "at": "q = (1/15, 0, 0)", "equivalent_wavevectors": 2, "frequency_cm-1": 9, "speed_km_per_s": 2.1, "lifetime_ps": 340, "percent_of_heat": 3.0}, {"branch": 3, "at": "q = (0, 1/15, 0)", "equivalent_wavevectors": 2, "frequency_cm-1": 19, "speed_km_per_s": 4.1, "lifetime_ps": 85, "percent_of_heat": 2.8}, {"branch": 1, "at": "q = (0, 0, 1/3)", "equivalent_wavevectors": 2, "frequency_cm-1": 13, "speed_km_per_s": 1.9, "lifetime_ps": 200, "percent_of_heat": 2.3}, {"branch": 1, "at": "q = (1/15, 1/15, 0)", "equivalent_wavevectors": 4, "frequency_cm-1": 13, "speed_km_per_s": 2.1, "lifetime_ps": 140, "percent_of_heat": 2.3}, {"branch": 2, "at": "q = (0, 0, 1/3)", "equivalent_wavevectors": 2, "frequency_cm-1": 13, "speed_km_per_s": 2.0, "lifetime_ps": 180, "percent_of_heat": 2.1}, {"branch": 3, "at": "q = (1/15, 1/15, 1/3)", "equivalent_wavevectors": 8, "frequency_cm-1": 34, "speed_km_per_s": 3.7, "lifetime_ps": 15, "percent_of_heat": 1.6}, {"branch": 2, "at": "q = (1/15, 0, 1/3)", "equivalent_wavevectors": 4, "frequency_cm-1": 19, "speed_km_per_s": 2.5, "lifetime_ps": 47, "percent_of_heat": 1.4}], "heat_capacity_weighted_anharmonic_linewidth_percent_of_frequency": 3.9, "cubic_forces_at_classical_thermal_displacements_percent_of_harmonic": 16, "four_phonon_percent_of_heat_carrying_phonons_scattering": 16, "tunnelling_percent_of_conductivity": 5}, "structure": {"cell": {"a": 4.924, "b": 5.021, "c": 17.775}, "sites": [["Ba", "4i", 0, 0, 0.3338], ["Sr", "2b", 0, 0.5, 0.5], ["Ca", "2d", 0.5, 0, 0.5], ["Sb", "4i", 0, 0, 0.1302], ["O", "2c", 0.5, 0.5, 0]], "relaxed_in": "r²SCAN+rVV10", "starting_structure": "a calculated one from the Open Quantum Materials Database"}, "ground_state": {"method": "r²SCAN+rVV10", "program": "dft", "energy_above_hull_meV_per_atom": 9, "magnetic_order": "none"}, "notes_on_the_results": {"notes": ["The conductivity would be 28% higher without four-phonon scattering, and 1% lower in the relaxation-time approximation.", "Our own correction for the longest sound waves, which phono3py's mesh samples poorly, gives 11% of the conductivity.", "The grains' walls are taken to scatter every phonon. The conductivity in grains includes 0.12 W/(m K) of tunnelling, which was calculated again with the walls' scattering added to the modes' widths. The values by axis within one grain include tunnelling.", "Tunnelling isn't calculated again for the mean values without four-phonon scattering and with one isotope of each element, but is held at 0.12 W/(m K).", "By the fitted force constants, the lowest optical mode at Γ is 57 cm⁻¹, moving the atoms mostly along b, with 51% of its kinetic energy on Ba and 49% on Sb; and the lowest mode of the waves that double the cell, at the zone-boundary point q = (0, 0, 1), is 29 cm⁻¹, moving the atoms mostly along a, with 40% of its kinetic energy on Sb, 35% on Ba and 16% on Sr. Under 40 cm⁻¹ the fit can be off by tens of cm⁻¹, and can hide a weak instability. A mode can be low because its atoms are heavy, so these shares needn't show which atom is held most loosely.", "A separate calculation of its harmonic spectrum, by frozen waves, found no imaginary mode at its own wavevectors."]}, "run_times": {"this_property": ["Drawing of randomly displaced supercells: 1 s on 4 vCPUs (AMD EPYC).", "r²SCAN+rVV10 single point, 120 runs: from 6 s (28 atoms, 2×2×2 k-mesh) to 17 s (35 atoms, 8 k-points) on 16 vCPUs (AMD EPYC), summing to 21 min.", "r²SCAN+rVV10 single point, 32 runs (21 atoms, 12 k-points): 20 to 24 s each on 4 vCPUs (AMD EPYC), summing to 12 min.", "r²SCAN DFPT permittivity and Born charges with their ground state (7 atoms, 240 k-points, further k-points of its own for the field's response): 49 s on 16 vCPUs (AMD EPYC).", "phono3py and FourPhonon, phonon Boltzmann transport with three-phonon scattering and randomly sampled four-phonon processes, after a fit of force constants to given forces (7 atoms, 1,350 three-phonon q-points): 4.2 min on 16 vCPUs (AMD EPYC).", "Together these used 7.7 vCPU-hours."]}}